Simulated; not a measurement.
{"formula": "Ba3MgTa2O9", "space_group": "P-3m1", "property": "the electronic and static permittivities, Born charges and optical vibrations at Γ", "method": {"name": "a repeat of the dielectric response, starting from the crystal as relaxed in r²SCAN", "program": "VASP 6.6.1", "run_in": "r²SCAN", "the_first_calculation_was_run_in": "r²SCAN", "as_run": ["VASP calculated the response to a field from finite fields, and the vibrations at Γ from displacements in r²SCAN, for the crystal as our DFT code relaxed it."], "by_quantity": ["birefringence: r²SCAN, of the electrons alone, at long wavelengths; in size", "refractive index: r²SCAN, of the electrons alone, at long wavelengths"], "the_first_calculation_in_general": "Perturbation theory gives the electronic permittivity and, except in most magnets, the Born charges. Where it can't take the ground state's functional, another stands in. Harmonic vibrations give the ions' part. Against measurements, r²SCAN's electronic permittivity was typically 5% off (HSE06's 2%), at worst 31% high or 66% low, and the top frequency 3%. Across 120 crystals, r²SCAN's static permittivity was typically 4% off below 20, and 21% above. Our DFT code gives the electrons' response and force constants. A repeat uses VASP. Our own scripts take slopes where runs give only forces or Berry phases, impose symmetry and sum rules, find the modes, and apply Gonze and Lee's formulas.", "caveats": ["VASP's response to a field is on a fixed k-mesh, and unlike our DFT code's has no test of its own error."]}, "notes": ["VASP calculated the response to a field from finite fields, and the vibrations at Γ from displacements in r²SCAN, for the crystal as our DFT code relaxed it.", "VASP's response to a field is on a fixed k-mesh, and unlike our DFT code's has no test of its own error. We set its finite fields up to 2.5 times as strong as those from which VASP warns of tunnelling."], "values": {"electronic_permittivity": 4.23, "static_permittivity": 27.1, "refractive_index": 2.058, "birefringence": 0.023, "lowest_optical_vibration_at_Γ_in_cm⁻¹": 100, "highest_vibration_at_Γ_without_the_longitudinal_shift_in_cm⁻¹": 816, "highest_vibration_at_Γ_with_the_longitudinal_shift_in_cm⁻¹": 818}, "structure": {"cell": {"a": 5.781, "c": 7.102}, "sites": [["Ba", "1a", 0, 0, 0], ["Ba", "2d", "1/3", "2/3", 0.3363], ["Mg", "1b", 0, 0, 0.5], ["Ta", "2d", "1/3", "2/3", 0.823], ["O", "3e", 0.5, 0, 0], ["O", "6i", 0.1719, 0.8281, 0.6752]], "relaxed_in": "r²SCAN", "starting_structure": "a measured one from the Crystallography Open Database"}, "notes_on_the_results": {"notes": ["Electronic permittivity ε∞, with the ions held: 4.26 in the plane of a and b and 4.17 along c, with a mean of 4.23. Well below the gap and above the vibrations, the mean gives a refractive index of 2.058, and the birefringence is 0.023, with the lower index for a field along c.", "Born charges in e, as means over directions: Ba1 +2.73 (principal values +2.14, +3.02 and +3.02), Ba2 +2.78, Mg +2.75, Ta +6.30, O1 −2.85 (principal values −4.89, −1.87 and −1.80), O2 −2.51 (principal values −3.53, −2.01 and −2.00).", "Static permittivity, with the ions free and the cell held: 29.5 in the plane of a and b and 22.4 along c, with a mean of 27.1. Of the 22.9 that the ions add to the mean, 11.1 comes from the vibration at 215 cm⁻¹ (kinetic energy 75% O and 24% Ta), 3.59 from that at 134 cm⁻¹ (62% Ba, 23% Ta and 14% O) and 3.49 from that at 272 cm⁻¹ (64% O, 18% Ta and 17% Mg). The lowest vibration that adds 0.1 or more is at 100 cm⁻¹ (92% Ba), and adds 0.11. The polar vibrations' mean frequency, weighted by what each adds and taken over inverse squares, is 188 cm⁻¹.", "Optical vibrations at Γ, without the longitudinal shift, run from 100 to 816 cm⁻¹, and number 42. The lowest one's kinetic energy is 92% Ba, and the highest one's 99% O. With the field that a long polar wave brings, the highest frequency in any direction is 818 cm⁻¹."]}, "run_times": {"this_calculation": ["VASP, r²SCAN finite-field permittivity and Born charges with their ground state (15 atoms, 4×4×4 k-mesh): 57 min on 16 vCPUs (Intel Xeon).", "VASP, r²SCAN forces in one displaced cell for Γ phonons, 12 runs (15 atoms, 4×4×4 k-mesh): 84 s to 2.7 min each on 16 vCPUs, summing to 22 min.", "Together these used 21 vCPU-hours."]}}